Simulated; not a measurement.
{"subject": "Diffusion of one Pb adatom on bare β-Si₃N₄(0001)", "series": ["Adatoms on bare β-Si₃N₄(0001), in which the adatom changes", "Pb adatoms on bare faces of compounds and semiconductors, in which the substrate changes"], "substrate": "The cell has H₁₈N₆₀Si₄₅ and one adatom, in 13.16 × 13.16 Å at 120°, and is 22.8 Å high. The slab was cut from the bulk crystal, with five atomic planes. Its lowest layers are held at the bulk's places, and their cut bonds are capped with H. Its top was annealed with the learned potential PET-MAD-S 1.6, and r²SCAN+rVV10 then chose among several forms. Its lattice constants are r²SCAN+rVV10's. This is the cleaved face, whose threefold Si and twofold N atoms have states in the gap. The crystal's own narrow channels run straight through the slab, to its held back. So a structure in which the slab's atoms have moved far can count some of that gain as binding. The clean slab was relaxed in each semilocal method, also from one random shake, which found nothing lower by over 0.02 eV.", "method": {"r²SCAN+rVV10": "Plane-wave PAW in the DFT code, with a cutoff of 510 eV (the middle of a smooth one), 2 × 2 k-points centred on Γ, Gaussian smearing of 0.01 eV extrapolated to zero, and a dipole correction. Spin is collinear, with a free moment. Each site and saddle is converged to 0.03 eV/Å on DFT's own forces, and each saddle's DFT curvature along its path is negative or nearly zero, unless a doubt says otherwise. Forces had an SCF tolerance of 1e-6 eV an atom, which is looser than the default. Each energy had the default, and the program's search for lower electronic states.", "rev-vdW-DF2": "Converged in the same way in the same cell, with a cutoff of 510 eV. r²SCAN+rVV10's points didn't give its barriers, so it had a search of its own, from those paths.", "PBEsol": "Converged in the same way in the same cell, with a cutoff of 510 eV. r²SCAN+rVV10's points didn't give its barriers, so it had a search of its own, from those paths.", "HSE06+D3(BJ)": "Single points on r²SCAN+rVV10's structures, at 510 eV, with the search for lower electronic states. D3 has its published weights, under which its coefficients can jump along a path, so the barriers are HSE06's without it. Only each route's highest saddle was repeated.", "search": "The learned potential PET-MAD-S v1.6.0 and then PET-OMat-S v1.0.0, corrected to this case's 114 r²SCAN+rVV10 points, proposed the structures. From 17 unlike places it found 7 sites and traced 7 paths between sites. Exchange with the surface's atoms isn't covered. Every energy here is DFT's, but which sites a saddle joins, and the stability of each point in other directions, rest on that corrected potential. One more round let routes stop at minima beneath the surface that lie above the lowest site, and gave no clearly lower route on the corrected potential.", "left_out": "The energies have no zero-point or thermal part, and no spin–orbit coupling. The cell is neutral, and the surface has no defects but those named."}, "known_errors": ["Against 87 measured barriers on flat faces, mostly of metals, r²SCAN+rVV10's median error is 26% (0.08 eV), more often too high than too low, which misses our mark of 20%. Between cases that share an adatom or a substrate and differ by over 0.1 eV, it has the right order in 169 of 186 pairs, with a mean error of 47% of the mean difference. The measurements have errors too, and those of different laboratories sometimes differ severalfold. Only 9 of them aren't on metals (Ge(001), Si(001), TiO2(110), graphene), and there the median error is 31% (0.09 eV), or 26% in PBEsol.", "Against 26 measured adsorption energies of metal atoms, nearly all on metals, r²SCAN+rVV10's median error is 26% (0.53 eV; always guessing the measured median gives 15%), and it binds too strongly in 21. That misses our mark of 10%.", "A harder search from other starts, begun on another potential, was made for 19 random cases of this sort (4 slower ones, on the less symmetric faces above all, had not ended, and may do worse). It changed 1 of 18 barriers by over 0.03 eV (+0.12 eV), and 3 more had a value in only one of the searches. Rearranged structures are only met by chance, and it met one over 0.1 eV below the usual search's lowest in 4 of those cases. In one its lowest site was 0.1 eV (3%) lower.", "Thicker or wider slabs of this sort weren't tried with an adatom."], "meanings": "An adsorption energy is from the clean slab and the free atom, and is negative where the atom binds. A barrier for hopping is the highest saddle on the lowest route that was found from the adatom's lowest site to a copy of it, less that site's energy. A structure counts as rearranged, and not as a site, if an atom of the slab has left its place, or if the adatom lies over 2 Å below where it would touch the slab from above (by covalent radii).", "doubts": ["Some of these results are doubtful; see the notes after them."], "energies_eV": {"barrier for hopping, in the easiest direction": {"r²SCAN+rVV10": 0.634, "rev-vdW-DF2": 0.715, "PBEsol": 0.769, "HSE06": 0.88}, "adsorption energy": {"r²SCAN+rVV10": -3.856, "rev-vdW-DF2": -3.908, "PBEsol": -3.979, "HSE06+D3(BJ)": -4.033}, "adsorption energy in the rearranged structure": {"r²SCAN+rVV10": -4.228}}, "agreement_between_methods": ["The barrier for hopping spans 0.246 eV among these 4 methods, or 33% of their mean size.", "The adsorption energy spans 0.177 eV among these 4 methods, or 4% of their mean size.", "They agree on the sign of each energy that more than one of them gives."], "routes_in_r²SCAN+rVV10": {"barrier for hopping, in the easiest direction": "Routes of this height span the whole plane. On the corrected potential one of them has 4 moves, of 2.5, 1.5, 2.5 and 2.3 Å, and advances by (0.0, -7.6) Å."}, "sites_and_saddles_in_r²SCAN+rVV10": {"lowest site": {"nearest_neighbours_A": "1 N at 2.51, 1 N at 2.55, 1 Si at 2.74, 1 Si at 3.17", "height_over_the_clean_slab's_outermost_atom_A": 1.27, "most_displaced_atom_of_the_slab": "Si, by 0.43 Å", "adatom's_Bader_charge_e": 0.81, "adatom's_Hirshfeld_moment_muB": 0.0, "highest_filled_and_lowest_empty_level_at_the_sampled_k_points_from_the_vacuum_eV": {"r²SCAN+rVV10": [-5.0, -3.18], "HSE06+D3(BJ)": [-5.31, -2.85]}, "atoms_around_the_adatom_A": "Pb 0.00 0.00 0.00; N -0.94 1.76 -1.52; N 0.78 -1.92 -1.48; Si 2.14 0.96 -1.42; Si -0.44 0.99 -2.98; N -1.17 -0.58 -2.91; N 1.26 0.78 -2.99; Si -0.15 -1.98 -2.92; N 3.25 -0.57 -1.27; Si 2.40 -1.95 -1.74; Si -1.70 3.17 -1.74; N -3.36 -1.59 -1.49; N 3.15 2.26 -1.49; Si -2.90 -0.78 -2.90"}, "saddle of the hop": {"energy_over_the_lowest_site_eV": 0.634, "nearest_neighbours_A": "1 N at 2.38, 1 N at 2.57, 1 N at 2.73, 1 Si at 3.08, 1 Si at 3.13, 1 Si at 3.21", "height_over_the_clean_slab's_outermost_atom_A": 1.05, "most_displaced_atom_of_the_slab": "Si, by 0.32 Å", "adatom's_Bader_charge_e": 1.02, "adatom's_Hirshfeld_moment_muB": 0.17, "highest_filled_and_lowest_empty_level_at_the_sampled_k_points_from_the_vacuum_eV": {"r²SCAN+rVV10": [-4.56, -4.2], "HSE06+D3(BJ)": [-4.67, -4.07]}, "adatom's_rough_share_of_the_motion_along_the_path": 0.4, "atoms_around_the_adatom_A": "Pb 0.00 0.00 0.00; N 0.81 1.81 -1.32; N -1.54 -1.59 -1.30; N 0.60 -0.59 -2.60; Si -1.14 -0.77 -2.75; Si -2.38 1.56 -1.29; Si 1.35 1.00 -2.74; N -1.78 0.82 -2.77; N 2.55 -2.05 -1.25; Si 0.03 3.22 -1.54; Si 1.65 -2.01 -2.67; N -1.60 3.20 -1.04; Si -2.38 -2.96 -1.52; N 3.04 0.76 -2.76"}, "other site 1": {"energy_over_the_lowest_site_eV": 0.323, "nearest_neighbours_A": "1 N at 2.28, 1 Si at 2.75, 1 Si at 2.86", "height_over_the_clean_slab's_outermost_atom_A": 1.27, "most_displaced_atom_of_the_slab": "Si, by 0.25 Å", "adatom's_Bader_charge_e": 0.76, "adatom's_Hirshfeld_moment_muB": 0.08, "highest_filled_and_lowest_empty_level_at_the_sampled_k_points_from_the_vacuum_eV": {"r²SCAN+rVV10": [-5.44, -3.98]}, "atoms_around_the_adatom_A": "Pb 0.00 0.00 0.00; N -1.53 -0.64 -1.57; Si 1.64 -1.57 -1.56; Si -2.23 0.87 -1.57; N 2.50 -0.16 -1.50; N 0.21 3.07 -1.49; Si -1.07 -1.52 -2.96; N 0.65 -1.73 -2.98; N -1.81 1.77 -2.98; Si 1.79 3.11 -1.76"}, "rearranged structure": {"energy_over_the_lowest_site_eV": -0.373, "nearest_neighbours_A": "1 N at 2.49, 1 N at 2.53, 1 Si at 2.76, 1 N at 2.93, 1 Si at 3.09", "height_over_the_clean_slab's_outermost_atom_A": 1.15, "most_displaced_atom_of_the_slab": "Si, by 1.70 Å, with its neighbours 1 N at 1.67, 1 N at 1.69, 1 N at 1.72 Å", "adatom's_Bader_charge_e": 0.96, "adatom's_Hirshfeld_moment_muB": 0.0, "highest_filled_and_lowest_empty_level_at_the_sampled_k_points_from_the_vacuum_eV": {"r²SCAN+rVV10": [-5.5, -3.02]}, "atoms_around_the_adatom_A": "Pb 0.00 0.00 0.00; N -0.60 1.91 -1.47; N 1.06 -1.84 -1.38; Si 2.23 0.96 -1.29; N -0.91 -0.52 -2.74; Si -0.22 1.07 -2.89; N 1.50 0.84 -2.91; Si 0.09 -1.95 -2.79; Si 2.67 -1.85 -1.64; N 3.49 -0.40 -1.20; N -3.28 -1.26 -1.36; Si -2.67 -0.66 -2.78; Si -1.07 3.48 -1.58"}}, "in_the_other_searches": {"rev-vdW-DF2": {"lowest site": {"nearest_neighbours_A": "1 N at 2.52, 1 N at 2.56, 1 Si at 2.77, 1 N at 3.20, 1 Si at 3.20", "size_of_the_adatom's_moment_muB": 0.0}, "saddle of the easiest hop": {"nearest_neighbours_A": "1 N at 2.39, 1 N at 2.58, 1 N at 2.75, 1 N at 2.96, 1 Si at 3.10, 1 Si at 3.20", "size_of_the_adatom's_moment_muB": 0.04}}, "PBEsol": {"lowest site": {"nearest_neighbours_A": "1 N at 2.50, 1 N at 2.53, 1 Si at 2.74, 1 N at 3.15, 1 Si at 3.16", "size_of_the_adatom's_moment_muB": 0.0}, "saddle of the easiest hop": {"nearest_neighbours_A": "1 N at 2.37, 1 N at 2.53, 1 N at 2.80, 1 N at 2.86, 1 Si at 3.04, 1 Si at 3.22, 1 Si at 3.34", "size_of_the_adatom's_moment_muB": 0.0}}}, "clean_surface": {"band_edges_on_a_Γ_centred_3x3_mesh_from_the_vacuum_eV": {"r²SCAN+rVV10": [-6.19, -3.34], "HSE06+D3(BJ)": [-6.75, -3.02]}, "the_same_at_the_k_points_of_the_adatom's_runs,_which_can_miss_the_edges": {"r²SCAN+rVV10": [-6.19, -3.35], "HSE06+D3(BJ)": [-6.75, -3.03]}}, "free_atom": {"moment_muB": {"r²SCAN+rVV10": 2.0, "rev-vdW-DF2": 2.0, "PBEsol": 2.0, "HSE06+D3(BJ)": 2.0}, "has_fractional_occupations_in": ["rev-vdW-DF2", "PBEsol"]}, "notes_on_the_results": {"doubts": ["The search in r²SCAN+rVV10 ended with a site or path that DFT hadn't converged and that might change a barrier.", "The search met a structure in which the atom has gone beneath the surface, or displaced or reacted with its atoms, and which is 0.37 eV lower in r²SCAN+rVV10, 0.43 eV lower in rev-vdW-DF2 and 0.51 eV lower in PBEsol. So any barriers are those of a metastable adatom, and the barrier to that structure, which wasn't calculated, may be lower.", "In r²SCAN+rVV10, rev-vdW-DF2 and PBEsol a path between sites that is lower than the hop leads down into a rearranged structure, on the corrected potential. It wasn't counted as a hop, so the atom may well sink or react before it hops, and no rates are given.", "For the saddle of the hop, the program warned in HSE06+D3(BJ) that D3's coefficients switch near this geometry, which affects the adsorption energy."]}, "run_times": ["r²SCAN+rVV10 relaxation of a clean slab (123 atoms): 97 s on 16 vCPUs (AMD EPYC).", "search for sites and paths on the learned potential PET-MAD-S v1.6.0 (124 atoms): 3,940 s on 16 vCPUs (AMD EPYC).", "r²SCAN+rVV10 single points that steer the search in the DFT code, 16 runs (124 atoms): 13 to 34 s each on one H100.", "search for sites and paths on the learned potential PET-OMat-S v1.0.0, corrected to the DFT points so far, 17 runs (124 atoms): 766 to 14,391 s each on 16 vCPUs (AMD EPYC, Intel Xeon).", "r²SCAN+rVV10 points that settle a minimum, and its search for lower states, in the DFT code, 4 runs (124 atoms): 43 to 88 s each on one H100.", "r²SCAN+rVV10 points that settle a saddle, and its search for lower states, in the DFT code, 8 runs (124 atoms): 83 to 220 s each on one H100.", "r²SCAN+rVV10 single point of a clean slab, with the search for lower states, in the DFT code (123 atoms): 93 s on 16 vCPUs (AMD EPYC).", "r²SCAN+rVV10 states of a free atom in the DFT code (1 atoms): 174 s on 8 vCPUs (AMD EPYC).", "r²SCAN+rVV10 single point of a clean slab, for its band edges, in the DFT code (123 atoms): 9 s on one H200.", "rev-vdW-DF2 relaxation of a clean slab, 2 runs (123 atoms): 43 to 146 s each on 16 vCPUs (AMD EPYC).", "rev-vdW-DF2 single point of a clean slab, with the search for lower states, in the DFT code (123 atoms): 86 s on 16 vCPUs (AMD EPYC).", "rev-vdW-DF2 states of a free atom in the DFT code (1 atoms): 73 s on 8 vCPUs (AMD EPYC).", "rev-vdW-DF2 points that settle a minimum, and its search for lower states, in the DFT code, 3 runs (124 atoms): 28 to 77 s each on one H100.", "rev-vdW-DF2 points that settle a saddle, and its search for lower states, in the DFT code, 2 runs (124 atoms): 37 to 89 s each on one H100.", "rev-vdW-DF2 single points that steer the search in the DFT code, 8 runs (124 atoms): 14 to 26 s each on one H100.", "PBEsol relaxation of a clean slab, 2 runs (123 atoms): 29 to 96 s each on 16 vCPUs (AMD EPYC).", "PBEsol single point of a clean slab, with the search for lower states, in the DFT code (123 atoms): 79 s on 16 vCPUs (AMD EPYC).", "PBEsol states of a free atom in the DFT code (1 atoms): 90 s on 8 vCPUs (AMD EPYC).", "PBEsol points that settle a minimum, and its search for lower states, in the DFT code, 3 runs (124 atoms): 24 to 40 s each on one H100.", "PBEsol points that settle a saddle, and its search for lower states, in the DFT code, 2 runs (124 atoms): 49 to 69 s each on one H100.", "PBEsol single points that steer the search in the DFT code, 7 runs (124 atoms): 15 to 24 s each on one H100.", "HSE06+D3(BJ) single point of a clean slab, with the search for lower states, in the DFT code (123 atoms): 34 s on one H100.", "HSE06+D3(BJ) states of a free atom in the DFT code (1 atoms): 177 s on 8 vCPUs (AMD EPYC).", "HSE06+D3(BJ) single point of a clean slab, for its band edges, in the DFT code (123 atoms): 9 s on one H100.", "HSE06+D3(BJ) single points, with the search for lower states, in the DFT code (124 atoms): 77 s on one H100."]}